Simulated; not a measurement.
{"formula": "NiPdSi", "space_group": "P-62m", "property": "surface energy and work function", "of": {"face": "(1 0 -1 0)", "termination": "Pd, with Si at 0.36 Å beneath it as cut"}, "method": {"name": "r²SCAN on a slab", "program": "dft", "known_error": "In our r²SCAN tests, work functions were 0.2 eV too low on average and up to 0.7 (37 faces of 16 crystals), and five elements' mean surface energies within 21% of measurement; compounds' are untested."}, "notes": ["The slab has no spin, so any moment that Ni would take up at the face is left out.", "The surface stress is rough: in our test on one face of a metal, it went from 0.8 to 1.9 N/m with the mesh and the thickness.", "The cut breaks 18.8 Ni–Pd (2.74 Å), 18.8 Pd–Si (2.55 Å) and 9.4 Ni–Si (2.31 Å) bonds per nm², for the two new faces together.", "The slab is bare and stoichiometric. A learned potential (PET-OMat) chose its cut and starting positions, from which r²SCAN relaxed it. A reconstruction may have been missed, and no other thickness was tried.", "The remaining notes are on the crystal's structure and ground state.", "A real form can lie above another if it is made at high pressure or temperature. DFT can also misrank two forms, as r²SCAN puts rutile above anatase, and hcp Co above bcc."], "caution": "The crystal's structure or ground state is in some doubt; see the notes after the results.", "structure": {"cell": {"a": 6.07, "c": 3.507}, "sites": [["Ni", "3f", 0.2523, 0, 0], ["Pd", "3g", 0.5989, 0, 0.5], ["Si", "1b", 0, 0, 0.5], ["Si", "2c", "1/3", "2/3", 0]], "relaxed_in": "r²SCAN", "starting_structure": "a calculated one from the Materials Project", "slab": {"atoms": 27, "thickness_A": 15.8, "surface_cell": {"a": 3.51, "b": 6.07, "gamma": 90.0}}}, "values": {"surface_energy_J_per_m2": 1.9, "work_function_eV": 4.74, "tensile_surface_stress_averaged_over_directions_N_per_m": 0.9, "outer_atoms_move_out_from_slab_middle_A": {"Pd": -0.15}}, "ground_state": {"method": "r²SCAN", "program": "dft", "energy_above_hull_meV_per_atom": 41, "magnetic_order": "none"}, "notes_on_the_results": {"notes": ["The remaining notes are on the crystal's structure and ground state.", "The crystal lies 41 meV per atom above another structure of this formula, one built by analogy with a form of NiPdGe, in space group P4/nmm."]}, "run_times": {"this_property": ["The learned potential PET-OMat, first guess at the structure, which DFT may not use (9 atoms): 9 s on 4 vCPUs (AMD EPYC).", "The learned potential PET-OMat, screening and relaxations of candidate slabs, 3 runs (at most 112 atoms): from 24 s (1 face) to 4.9 min (11 faces) on 16 vCPUs (AMD EPYC), summing to 6.0 min.", "r²SCAN relaxation in a fixed cell (45 atoms, 36 k-points, cell with vacuum, 5 steps): 1.8 min on 16 vCPUs (AMD EPYC).", "r²SCAN single point (45 atoms, 64 k-points, cell with vacuum): 1.9 min on 16 vCPUs (AMD EPYC).", "r²SCAN single point, 2 runs (9 atoms): 73 s (1,856 k-points) and 4.5 min (1,872 k-points) on 4 vCPUs (Intel Xeon).", "r²SCAN relaxation in a fixed cell, 2 runs (27 atoms, cell with vacuum, 4 steps): 19 s (36 k-points) and 37 s (66 k-points) on 16 vCPUs (AMD EPYC).", "r²SCAN single point, 2 runs (27 atoms, cell with vacuum): 18 s (81 k-points) and 47 s (144 k-points) on 16 vCPUs (AMD EPYC).", "r²SCAN single point (9 atoms, 1,539 k-points): 32 s on 4 vCPUs (AMD EPYC).", "Together these used 3.5 vCPU-hours.", "These runs were for 3 cuts of its faces together."]}}